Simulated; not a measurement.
{"formula": "MgAg8Ga6", "space_group": "R-3", "property": "electric field gradients and quadrupole couplings", "method": {"name": "r²SCAN", "program": "dft", "known_error": "In our tests on 74 crystals, 83 quadrupole couplings of various elements lay typically 10% from the measured ones, and within 25% four times in five, though small ones can be far off."}, "notes": ["The gradients are for atoms at rest. Vzz is the tensor's principal value of largest size. A coupling is the size of eQVzz/h, for the isotope's tabulated quadrupole moment Q (Stone, IAEA, INDC(NDS)-0833, 2021). A site's number counts its element's sites in the structure's order."], "caution": "Some of these results are doubtful; see the notes after them.", "values": {"sites": {"Mg": {"Vzz_1e21_V_per_m2": -1.12, "asymmetry": 0.0, "isotope": "25Mg", "quadrupole_coupling_size_MHz": 5.4, "highest_NQR_line_MHz": 1.62}, "Ag1": {"Vzz_1e21_V_per_m2": 1.61, "asymmetry": 0.0}, "Ag2": {"Vzz_1e21_V_per_m2": 2.88, "asymmetry": 0.78}, "Ga": {"Vzz_1e21_V_per_m2": -4.01, "asymmetry": 0.02, "Vzz_axis": "at 28° to its shortest bond (to Ag)", "isotope": "69Ga", "quadrupole_coupling_size_MHz": 16.6, "highest_NQR_line_MHz": 8.3}}}, "structure": {"cell": {"a": 8.11, "c": 14.509}, "sites": [["Mg", "3a", 0, 0, 0], ["Ag", "6c", 0, 0, 0.2056], ["Ag", "18f", 0.0122, 0.3229, 0.1299], ["Ga", "18f", 0.005, 0.2016, 0.6347]], "relaxed_in": "r²SCAN", "starting_structure": "a calculated one from the Alexandria database"}, "ground_state": {"method": "r²SCAN", "program": "dft", "energy_above_hull_meV_per_atom": 94, "magnetic_order": "none"}, "notes_on_the_results": {"notes": ["Among the atoms of Ga, Vzz lies along 3 different directions.", "By Löwdin's projections, Ga's p orbital along the axis of Vzz holds 0.86 electrons, and the two across it 0.74 each on average. These counts move charge from anions to cations, so they compare only between sites with like neighbours, and to about 0.03 electron. In our tests an imbalance of under 0.2 electron followed the gradient poorly.", "At Mg, Ag1 and Ag2, a coarser mesh of k-points may change the gradient by up to a quarter, or by 0.04 × 10²¹ V/m² where it is small."]}, "run_times": {"this_property": ["r²SCAN single point with electric field gradients, 2 runs (15 atoms): 29 s (400 k-points) and 55 s (704 k-points) on 16 vCPUs (Intel Xeon).", "r²SCAN single point (15 atoms, 400 k-points): 34 s on 16 vCPUs (Intel Xeon).", "Together these used 31 vCPU-minutes."]}}